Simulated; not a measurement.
{"film": "amorphous In–Ga–Zn oxide (In:Ga:Zn = 10:1:1)", "defect": "an oxygen vacancy", "method": "Plane-wave PAW DFT in VASP 6.6.1, with the potentials In_d, Ga_d_GW, Zn, O and H, at 450 eV, in a periodic amorphous cell of about 72 metal atoms, made self-consistent at the one k-point (¼, ¼, ¼). Each run begins with a rough one in PBEsol, which in a charged cell gives a BRMIX warning, as it starts from neutral atoms. Every run is a single point at a structure that r²SCAN relaxed in our DFT code, in a cell that a learned potential had quenched. A defect's structure is a minimum from a search about one site. It needn't be the lowest there, nor its charge the stable one. The cell has one defect for about 100 O, and a uniform background cancels any charge. Its O are matched to the perfect film's by the least movement, which also names any vacant site, and a distance from the defect is from the nearest of that site and its H. The O K edge is the absorption of X-rays by one O's 1s electron, in the dipole approximation, as the mean of three polarisations. The cell is made self-consistent, without spin, with a whole 1s electron or half of one taken from that O and from the cell, in the meta-GGA r²SCAN or LAK. With that density held, the empty levels are found at four special k-points. A line's energy is its level, plus the cost in total energy of the whole hole in the same functional, plus one constant for each method, which puts crystalline ZnO's highest peak at 537.6 eV, the median of seven published spectra, which span 1.1 eV. Lines are Gaussians, 1 eV wide at half height, and there are no vibrations or excitations of a second electron. Everything is for 528 to 548 eV. The edge is where the cross-section first reaches 0.25 Mb, the mean energy is weighted by it, and a peak is a maximum that stands out by 3% of the highest. An initial-state shift is the depth of r²SCAN's 1s level with no hole, less the mean in the perfect cell. For that, the levels of the half of the atoms that lie furthest from the defect are aligned with the perfect cell's. The O is the hydroxyl's, or at a vacancy the one within 4 Å whose level the vacancy changes most, up or down. It's compared with the O at the same site of the perfect film. A film's spectrum would be the mean over all its O. In, Ga and Zn count as bonded to O within 2.65, 2.35 and 2.5 Å, and to H within 2.45, 2.2 and 2.25, and H to O within 1.3.", "film's_making": "The film is modelled by 7 cubic, periodic and stoichiometric cells of 177 atoms, with no surface and no hydrogen of their own. A learned potential cooled each from a melt, at 30 K/ps from 1,900 to 700 K, at no pressure. Most compositions were cooled more slowly, but those like this one then tend to crystallise. 1 more of this film's cells was dropped for beginning to crystallise. r²SCAN relaxed the cells to zero pressure, though a cube keeps a shear stress of about 1 GPa, and aged them: it put a vacancy (neutral, and +2) or a proton at each O, or a hydride beside each metal atom, relaxed, undid that and relaxed again, and kept any form that was over 0.04 eV lower with no O–O or metal–metal bond. A wider search can still find lower ones. A sputtered or ALD film isn't made so, and its structure may differ.", "known_errors": "At three sites in r²SCAN with a whole hole, a 3×3×3 mesh in place of the four k-points changed the cross-section by 1% on average, and moved the edge and peaks by at most 0.1 eV, though a faint peak can come or go. No larger cell was tried, and no second code has repeated a spectrum.", "lab_check": "Six measured peaks of crystalline β-Ga₂O₃, In₂O₃ and Mg(OH)₂ were compared with our nearest ones. On the scale that we had fixed beforehand, from the highest peaks of ZnO and MgO, r²SCAN's with a whole hole were 1.0 eV off on average, or 30% of the peaks' spacing, which misses our bar of 15%. That matched different peaks of MgO, so after seeing the spectra we set the scale here on ZnO alone. On it the miss is 0.5 eV (15%) with a whole hole in either functional, which is no fresh test. Half a hole does as well on the oxides, but gives no separate first peak in the hydroxide. The heights weren't checked, and we found no measured spectrum of a film like these or of a defect.", "series": "O K edges: oxygen vacancies in amorphous In–Ga–Zn oxide (In:Ga:Zn = 10:1:1)", "cell": {"name": "cell 2, site 75", "atoms_with_no_defect": "In60 Ga6 Zn6 O105", "side_Å": 13.31, "film's_density_g/cm³": 6.57}, "charge": "0", "metals_about_the_vacant_site_in_the_perfect_film": "In2Ga", "atoms_within_4_Å_of_the_defect_or_described_below,_by_their_numbers_in_this_cell,_xyz_in_Å": "the vacant site: 0.00 0.00 0.00; In 56: -1.04 -1.33 -0.18; In 52: 1.13 0.13 -1.43; Ga 63: -1.28 1.78 -0.35; O 129: 0.46 2.05 -0.84; O 110: -2.28 0.36 0.44; O 103: -0.40 -1.96 1.94; O 88: 2.54 -1.40 -0.90; O 150: -0.11 0.00 -3.18; O 121: 3.13 1.10 0.07; O 171: 0.76 2.30 2.37; O 147: 0.08 -3.40 -0.50; O 104: -2.77 -0.93 -2.06; In 51: 1.53 -1.76 2.76; O 90: -1.79 3.05 0.89; O 101: -2.60 2.07 -1.60; O 153: -2.35 -2.91 0.25; Zn 68: -1.44 -1.06 3.35; In 48: 2.71 1.78 2.10; O 97: 3.04 -0.39 2.35; Zn 67: -0.42 1.43 3.67; O 144: 0.45 -0.25 3.97", "about_this_form": ["In r²SCAN this form's highest filled level lies over the conduction edge or within 0.3 eV of it, so in a larger cell the band may take its electrons."], "O": "atom 150", "is": "the most changed O within 4 Å", "neighbours_(and_how_many_O_each_metal_has)": "In at 2.02 Å (5 O), In at 2.04 Å (5 O), In at 2.15 Å (4 O)", "from_the_defect_Å": 3.19, "in_the_perfect_film": "In at 2.10 Å (5 O), In at 2.15 Å (6 O), In at 2.19 Å (5 O), In at 2.32 Å (6 O)", "moved_from_there_Å": 0.37, "initial-state_shift_in_r²SCAN_eV": -0.46, "of_which_the_change_from_the_perfect_film_eV": -0.77, "absorption_in_the_perfect_film": {"cross-section_in_Mb_at_every_0.5_eV_from_528_eV": {"r²SCAN, whole hole": "0.00 0.00 0.00 0.00 0.00 0.02 0.06 0.15 0.33 0.64 1.02 1.28 1.14 0.83 0.64 0.60 0.58 0.59 0.63 0.61 0.60 0.61 0.59 0.56 0.55 0.53 0.53 0.54 0.49 0.43 0.40 0.38 0.37 0.37 0.36 0.35 0.36 0.38 0.37 0.33 0.30", "r²SCAN, half a hole": "0.00 0.00 0.00 0.00 0.01 0.04 0.10 0.21 0.36 0.61 0.98 1.29 1.26 0.96 0.79 0.76 0.72 0.75 0.75 0.72 0.75 0.73 0.69 0.70 0.69 0.64 0.64 0.64 0.59 0.55 0.51 0.48 0.46 0.45 0.42 0.43 0.45 0.43 0.39 0.35 0.34", "LAK, whole hole": "0.00 0.00 0.00 0.00 0.00 0.02 0.06 0.15 0.34 0.63 1.01 1.25 1.13 0.84 0.65 0.58 0.54 0.54 0.59 0.58 0.57 0.58 0.55 0.53 0.52 0.50 0.50 0.53 0.50 0.44 0.40 0.38 0.37 0.37 0.36 0.35 0.37 0.38 0.36 0.31 0.29"}, "peaks_in_eV_(and_Mb)": {"r²SCAN, whole hole": "533.5 (1.28), 537.1 (0.63), 546.5 (0.39)", "r²SCAN, half a hole": "533.7 (1.33), 536.7 (0.77)", "LAK, whole hole": "533.6 (1.26), 537.1 (0.59), 541.5 (0.53)"}, "edge_eV": {"r²SCAN, whole hole": 531.82, "r²SCAN, half a hole": 531.64, "LAK, whole hole": 531.8}, "mean_energy_eV": {"r²SCAN, whole hole": 538.43, "r²SCAN, half a hole": 538.55, "LAK, whole hole": 538.42}}, "absorption_with_the_defect": {"cross-section_in_Mb_at_every_0.5_eV_from_528_eV": {"r²SCAN, whole hole": "0.00 0.00 0.00 0.02 0.06 0.12 0.20 0.31 0.47 0.67 0.77 0.82 0.81 0.75 0.70 0.65 0.59 0.54 0.49 0.55 0.62 0.56 0.53 0.62 0.66 0.64 0.62 0.56 0.45 0.39 0.38 0.33 0.29 0.30 0.32 0.37 0.42 0.42 0.38 0.35 0.34", "r²SCAN, half a hole": "0.00 0.01 0.03 0.07 0.11 0.16 0.23 0.34 0.49 0.64 0.78 0.92 0.98 0.89 0.81 0.77 0.70 0.59 0.59 0.67 0.63 0.58 0.68 0.81 0.82 0.79 0.77 0.69 0.58 0.53 0.44 0.35 0.33 0.35 0.39 0.46 0.48 0.45 0.41 0.40 0.38", "LAK, whole hole": "0.00 0.00 0.00 0.03 0.07 0.13 0.21 0.32 0.47 0.65 0.77 0.84 0.80 0.73 0.68 0.61 0.56 0.51 0.47 0.54 0.60 0.54 0.52 0.60 0.62 0.60 0.59 0.54 0.45 0.39 0.37 0.32 0.29 0.30 0.33 0.37 0.42 0.40 0.36 0.34 0.33"}, "peaks_in_eV_(and_Mb)": {"r²SCAN, whole hole": "533.7 (0.83), 538.0 (0.62), 539.9 (0.66), 546.2 (0.43)", "r²SCAN, half a hole": "533.9 (0.98), 537.6 (0.67), 539.8 (0.83), 545.9 (0.48)", "LAK, whole hole": "533.6 (0.84), 538.0 (0.60), 539.8 (0.62), 546.1 (0.42)"}, "edge_eV": {"r²SCAN, whole hole": 531.25, "r²SCAN, half a hole": 531.1, "LAK, whole hole": 531.22}, "mean_energy_eV": {"r²SCAN, whole hole": 538.47, "r²SCAN, half a hole": 538.52, "LAK, whole hole": 538.44}}, "change_from_the_perfect_film_eV": {"edge": {"r²SCAN, whole hole": -0.57, "r²SCAN, half a hole": -0.54, "LAK, whole hole": -0.58}, "mean energy": {"r²SCAN, whole hole": 0.04, "r²SCAN, half a hole": -0.03, "LAK, whole hole": 0.02}}, "run_times": ["r²SCAN ground state, with core levels and field gradients, in VASP, 2 runs (176 to 177 atoms): 630 to 821 s each on 16 vCPUs (AMD EPYC, Intel Xeon).", "r²SCAN single point with a core hole, and its absorption at that density, in VASP, 2 runs (176 to 177 atoms): 2,424 to 5,129 s each on 16 vCPUs (AMD EPYC, Intel Xeon).", "r²SCAN single point with half a core hole, and its absorption at that density, in VASP, 2 runs (176 to 177 atoms): 2,680 to 2,868 s each on 16 vCPUs (AMD EPYC).", "LAK single point with a core hole, and its absorption at that density, in VASP, 2 runs (176 to 177 atoms): 2,496 to 2,994 s each on 16 vCPUs (AMD EPYC, Intel Xeon).", "LAK ground state, with core levels and field gradients, in VASP, 2 runs (176 to 177 atoms): 697 to 958 s each on 16 vCPUs (Intel Xeon)."]}